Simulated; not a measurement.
{"formula": "Tb6FeBi2", "space_group": "P-62m", "property": "surface energy and work function", "of": {"face": "(1 0 -1 0)", "termination": "Tb, with Bi at 0.47 Å and Tb at 1.15 Å beneath it as cut"}, "method": {"name": "r²SCAN+rVV10 on a slab", "program": "our DFT code", "known_error": "In our r²SCAN tests on four faces of Fe and Ni, work functions were 0.25 to 1.0 eV too low, and Fe's mean surface energy matched measurement; other magnets' are untested."}, "notes": ["The slab was started in the crystal's magnetic order, and no other was tried at the face.", "The surface stress is rough: in our test on one face of a metal, it went from 0.8 to 1.9 N/m with the mesh and the thickness.", "The moments are sizes, for each element's outermost atoms, however deep those lie. Each is within a sphere whose radius is about 0.4 of its atom's shortest bond, so a change in that bond at the face changes the value by that alone.", "The cut breaks 17.3 Tb–Bi (3.26 to 3.30 Å) and 11.5 Tb–Tb (3.68 Å) bonds per nm², for the two new faces together.", "The slab is bare and stoichiometric. A learned potential (PET-OMat) chose its cut and starting positions, from which r²SCAN+rVV10 relaxed it. A reconstruction may have been missed, and no other thickness was tried.", "The values leave out spin–orbit coupling.", "The remaining notes are on the crystal's structure and ground state.", "Tb is calculated as trivalent, with its 4f electrons held in the core, so their moment and levels are left out. Its PAW file is pslibrary's, regenerated with an added f projector that was set by agreement with VASP.", "r²SCAN puts the magnetic metals Cr, Fe and Co too low in energy beside many of their compounds, so one that has been made can seem unstable, most of all where that element is among its competing phases.", "r²SCAN+rVV10 can give a metal moments that are too large, or that the real one lacks, and can choose the wrong order."], "caution": "The crystal's structure or ground state is in some doubt; see the notes after the results.", "structure": {"cell": {"a": 8.334, "c": 4.172}, "sites": [["Tb", "3f", 0.4, 0, 0], ["Tb", "3g", 0.7654, 0, 0.5], ["Fe", "1a", 0, 0, 0], ["Bi", "2d", "1/3", "2/3", 0.5]], "relaxed_in": "r²SCAN+rVV10", "starting_structure": "a calculated one from the Materials Project", "slab": {"atoms": 36, "thickness_A": 28.9, "surface_cell": {"a": 4.17, "b": 8.32, "gamma": 90.0}}}, "values": {"surface_energy_J_per_m2": 1.03, "work_function_eV": 3.2, "tensile_surface_stress_averaged_over_directions_N_per_m": 0.0, "outer_atoms_move_out_from_slab_middle_A": {"Tb": -0.2}, "moment_within_spheres_of_topmost_atoms_μB": {"Fe": 2.61}, "their_moment_within_spheres_in_the_crystal_μB": {"Fe": 2.68}}, "ground_state": {"method": "r²SCAN+rVV10", "program": "our DFT code", "energy_above_hull_meV_per_atom": 19, "magnetic_order_without_4f_moments": "antiferromagnetic", "kind_of_order_is_decided_in_this_method": false}, "notes_on_the_results": {"notes": ["Another cut of this face gives 1.04 J/m².", "The remaining notes are on the crystal's structure and ground state.", "The magnetic order is undecided, since the lowest states are too close to rank with confidence.", "In its magnetic order, a distortion shifts atoms by up to 0.07 Å, which is averaged out in the structure that is given.", "Its lanthanide's own metal may have a lower magnetic order or stacking than we have counted, which could raise the energy above the hull slightly."]}, "run_times": {"this_property": ["The learned potential PET-OMat, first guess at the structure, which DFT may not use (36 atoms): 15 s on 4 vCPUs (AMD EPYC).", "The learned potential PET-OMat, screening and relaxations of candidate slabs, 5 runs: from 8 s (at most 96 atoms) to 2.2 min (at most 112 atoms, 2 faces) on 16 vCPUs, summing to 5.8 min.", "Our DFT code, r²SCAN+rVV10 relaxation in a fixed cell, 2 runs (36 atoms, 45 k-points, spin-polarised, cell with vacuum): 6.6 min (6 steps) and 10 min (5 steps) on 16 vCPUs (AMD EPYC).", "Our DFT code, r²SCAN+rVV10 relaxation in a fixed cell, 2 runs (spin-polarised, cell with vacuum, 7 steps): 26 min (72 atoms, 18 k-points) and 34 min (108 atoms, 10 k-points) on 32 vCPUs (AMD EPYC).", "Our DFT code, r²SCAN+rVV10 single point, 4 runs (36 atoms, spin-polarised): from 12 min to 29 min (both of those: 91 k-points, cell with vacuum) on 16 vCPUs (AMD EPYC), summing to 86 min.", "Our DFT code, r²SCAN+rVV10 single point (108 atoms, 14 k-points, spin-polarised, cell with vacuum): 22 min on 32 vCPUs (AMD EPYC).", "Our DFT code, r²SCAN+rVV10 single point, with its SCF unconverged, 2 runs (72 atoms, 26 k-points, spin-polarised, cell with vacuum): 2.0 to 4.1 h each on 32 vCPUs (AMD EPYC).", "Our DFT code, r²SCAN+rVV10 single point, out of memory (72 atoms, 26 k-points, spin-polarised, cell with vacuum): 8 s on 32 vCPUs (AMD EPYC).", "Together these used 268 vCPU-hours.", "These runs were for 4 cuts of its faces together."]}}